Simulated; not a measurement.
{"formula": "B0.967Mn0.033N", "space_group": "P6_3/mmc", "property": "random alloy", "of": {"alloy": "B1-xMnxN", "x": 0.033}, "method": {"name": "r²SCAN+rVV10 on a special quasirandom cell of 60 atoms, at 0 K and without the entropy of mixing; the gap is HSE06's without spin–orbit coupling, from that cell's highest filled level to its lowest empty one", "program": "The DFT code, and icet 4.0 for the arrangement", "known_error": "In our tests on 44 magnetic insulators of 3d metals, HSE06 missed the measured gap, mostly an edge of absorption, by 0.7 eV on average, and was usually too wide."}, "notes": ["The gap is that of one small arrangement, whose outermost levels may lie on a few atoms, so it can differ in a larger cell.", "In our tests two codes' mixing energies differed by up to 1.3 meV per atom, which here would be 0.08 eV in the interaction parameter.", "The cell's spins were started in the antiferromagnetic order that was found for MnN. No other start was tried, so a lower state may exist, and a real alloy's spins may be disordered. The mixing energy is taken from each end member's own lowest state, which for BN has no moments.", "Without a U, r²SCAN's gap in a compound with moments on an open d shell can be several times too narrow, or missing.", "HSE06 can hold up the moments of an open d shell, and open a false gap in a compound that is really a metal, or make a real gap far too wide.", "r²SCAN+rVV10 can choose the wrong magnetic order for an end member, or give one to a crystal that really has none.", "The cell holds a single Mn atom, so it shows an isolated impurity and no clusters.", "The distances are means over each shared site's 3 nearest atoms in the structure that is given, and leave out any bond that the cell has formed since."], "caution": "Some of these results are doubtful; see the notes after them.", "structure": {"cell": {"a": 2.51, "c": 6.65}, "sites": [[{"B": 0.967, "Mn": 0.033}, "2c", "1/3", "2/3", 0.25], ["N", "2d", "1/3", "2/3", 0.75]], "relaxed_in": "r²SCAN+rVV10", "starting_structure": "one between the relaxed BN and MnN, both begun in the structure of BN, which is a measured one from the Crystallography Open Database"}, "values": {"band_gap_eV": 1.84, "mixing_energy_meV_per_atom": 60.8, "interaction_parameter_eV_per_shared_site": 3.775, "formation_energy_eV_per_atom": -1.322, "net_spin_moment_μB_per_atom": 0.07, "mean_sizes_of_spin_moments_in_atomic_spheres_μB": {"Mn": 2.94}, "density_g_per_cm3": 2.41, "volume_Å3_per_atom": 9.06, "volume_above_vegards_law_percent": 1.3, "mean_lengths_of_the_given_structures_bonds_Å": {"B–N": 1.45, "Mn–N": 1.85}}, "ground_state": {"method": "r²SCAN+rVV10", "program": "dft", "energy_above_hull_meV_per_atom": 61}, "notes_on_the_results": {"notes": ["The cell didn't keep the structure that is given, since its atoms moved up to 1.1 Å from their sites, so its values are those of a distorted form.", "MnN keeps this space group, but differs much from BN in its atoms' places or its cell's shape, and the mixing energy and Vegard's law are taken from that form.", "By a learned potential, BN would distort in this structure and gain 4 meV per atom. Its energy and volume leave that out, while the alloy's cell was free to distort, so the mixing energy may be too low, and the departure from Vegard's law may be the distortion's.", "One atom has most of the cell's spin, so the net moment is an isolated impurity's, and tells of no order.", "The structure is the supercell's average, in BN's symmetry, and the atoms lie up to 1.09 Å from its sites. A learned potential took the relaxation's first steps, and DFT finished it.", "The formation energy is relative to α-rhombohedral B, antiferromagnetic δ-Mn (lower in r²SCAN+rVV10 than its usual form) and N₂ molecules."]}, "run_times": {"this_property": ["r²SCAN+rVV10 single point (4 atoms, 324 k-points, spin-polarised): 4 s on 4 vCPUs (Intel Xeon).", "r²SCAN+rVV10 relaxation, 3 runs (4 atoms): from 6 s (324 k-points, 2 steps) to 31 s (324 k-points, 10 steps) on 4 vCPUs (Intel Xeon), summing to 43 s.", "r²SCAN+rVV10 single point with band energies, 3 runs (4 atoms, 324 k-points): from 4 s (bands at 38 k-points) to 5 s (bands at 140 k-points) on 4 vCPUs (Intel Xeon), summing to 13 s.", "The learned potential PET-OMat, first guess at the structure, which DFT may not use (4 atoms): 11 s on 4 vCPUs (AMD EPYC).", "r²SCAN+rVV10 single point, 16 runs (spin-polarised): from 4 s (4 atoms, 294 k-points) to 12 s (8 atoms, 216 k-points, light settings) on 4 vCPUs (AMD EPYC), summing to 2.0 min.", "r²SCAN+rVV10 single point, 7 runs (spin-polarised): from 6 s (16 atoms, 324 k-points, light settings) to 6.3 min (60 atoms, 336 k-points) on 16 vCPUs (AMD EPYC), summing to 8.0 min.", "r²SCAN+rVV10 relaxation, 3 runs (4 atoms, spin-polarised): from 7 s (448 k-points, 4 steps) to 14 s (192 k-points, 14 steps) on 4 vCPUs (AMD EPYC), summing to 35 s.", "r²SCAN+rVV10 relaxation, 6 runs (spin-polarised): from 9 s (8 atoms, 605 k-points, 6 steps) to 1.9 min (60 atoms, 80 k-points, 3 steps) on 16 vCPUs (AMD EPYC), summing to 3.2 min.", "r²SCAN+rVV10 single point with band energies, 3 runs (spin-polarised): from 11 s (4 atoms, 6,137 k-points, bands at 380 k-points) to 7.9 min (60 atoms, 336 k-points, bands at 163 k-points) on 16 vCPUs (AMD EPYC), summing to 15 min.", "The learned potential PET-OMat, relaxations of the shaken end members, with the choice of their supercell (60 atoms): 89 s on 4 vCPUs (AMD EPYC).", "icet and the learned potential PET-OMat, search for a special quasirandom structure, and its relaxation to start DFT from (60 atoms): 2.8 min on 4 vCPUs (AMD EPYC).", "r²SCAN+rVV10 relaxation, unconverged, 2 runs (60 atoms, 80 k-points, spin-polarised, 6 steps): 4.0 to 5.6 min each on 16 vCPUs (AMD EPYC).", "HSE06 single point with band energies (60 atoms, 18 k-points, bands at 3 k-points, spin-polarised): 1.7 min on 32 vCPUs (AMD EPYC).", "Together these used 11 vCPU-hours.", "Its runs, timed or not, include those on its pure end members."]}}